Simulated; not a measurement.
{"subject": "Diffusion of one Ir adatom on fcc Co(100)", "series": ["Adatoms on fcc Co(100), in which the adatom changes", "Ir adatoms on metals' fcc (100) faces, in which the substrate's metal changes"], "substrate": "The cell has Co₈₀ and one adatom, in 10.06 × 10.06 Å at 90°, and is 22.8 Å high. It was cut from the fcc crystal (a = 3.557 Å in RPBE), with close-packed rows along x, and its lowest 32 atoms are held. In RPBE the slab's moments of over 0.3 μB are all parallel. The clean slab was relaxed in each semilocal method, also from one random shake, which found nothing lower by over 0.02 eV. No other reconstruction was tried, whatever the real face does.", "method": {"RPBE": "Plane-wave PAW in the DFT code, with a cutoff of 420 eV (the middle of a smooth one), 3 × 3 k-points centred on Γ, Gaussian smearing of 0.15 eV extrapolated to zero, and a dipole correction. Spin is collinear, with a free moment. Each site and saddle is converged to 0.03 eV/Å on DFT's own forces, and each saddle's DFT curvature along its path is negative or nearly zero, unless a doubt says otherwise. Forces had an SCF tolerance of 1e-6 eV an atom, which is looser than the default. Each energy had the default, and the program's search for lower electronic states. In a magnetic slab that search keeps the order of the slab's moments.", "r²SCAN+rVV10": "Converged in the same way at its own lattice constant (-1.5%), with a cutoff of 570 eV. Its points began at RPBE's, and it had no search of its own for other sites or paths.", "search": "The learned potential PET-OMat-S v1.0.0, corrected to this case's 34 RPBE points, proposed the structures. From 5 unlike places it found 1 site and traced 1 path between sites, and 2 exchanges with one surface atom, of which DFT followed the lowest if it came within about 0.6 eV of the hops. Every energy here is DFT's, but which sites a saddle joins, and the stability of each point in other directions, rest on that corrected potential.", "left_out": "The energies have no zero-point or thermal part, and no spin–orbit coupling. The cell is neutral, and the surface has no defects but those named."}, "known_errors": ["Against 87 measured barriers on flat faces, mostly of metals, r²SCAN+rVV10's median error is 26% (0.08 eV), more often too high than too low, which misses our mark of 20%. Between cases that share an adatom or a substrate and differ by over 0.1 eV, it has the right order in 169 of 186 pairs, with a mean error of 47% of the mean difference. The measurements have errors too, and those of different laboratories sometimes differ severalfold. On the 67 that all three have, the median errors are 25% in r²SCAN+rVV10, 26% in PBEsol and 19% in RPBE.", "Against 26 measured adsorption energies of metal atoms, nearly all on metals, r²SCAN+rVV10's median error is 26% (0.53 eV; always guessing the measured median gives 15%), and it binds too strongly in 21. That misses our mark of 10%.", "A harder search from other starts, begun on another potential, was made for 24 random cases of this sort. It changed none of 31 barriers by over 0.03 eV, and 2 more had a value in only one of the searches. Rearranged structures are only met by chance, and it met one over 0.1 eV below the usual search's lowest in 1 of those cases. In one its lowest site was 1.6 eV (20%) higher.", "In 15 random cases on flat metals, two more layers with a finer k-mesh and more vacuum changed barriers by a mean of 0.01 eV (2% of their mean size) and at most 0.03 eV, and adsorption energies by a mean of 0.04 eV (1% or less of their mean size) and at most 0.14 eV. In 1 case the larger cell gave no barrier. In one more the two cells' lowest sites were unlike structures, 2.8 eV apart.", "In 11 random cases on flat metals, a wider cell changed barriers by a mean of 0.01 eV (3% of their mean size) and at most 0.07 eV, and adsorption energies by a mean of 0.04 eV (1% of their mean size) and at most 0.11 eV. In one more the two cells' lowest sites were unlike structures, 1.1 eV apart."], "meanings": "An adsorption energy is from the clean slab and the free atom, and is negative where the atom binds. A barrier for hopping is the highest saddle on the lowest route that was found from the adatom's lowest site to a copy of it, less that site's energy. A structure counts as rearranged, and not as a site, if an atom of the slab has left its place, or if the adatom lies over 2 Å below where it would touch the slab from above (by covalent radii).", "doubts": ["Some of these results are doubtful; see the notes after them."], "energies_eV": {"barrier for hopping, in the easiest direction": {"RPBE": 1.004, "r²SCAN+rVV10": 1.022}, "adsorption energy": {"RPBE": -5.591, "r²SCAN+rVV10": -6.13}}, "rates_per_second": {"about": "At 25, 100, 250 and 400 °C, for crossing one copy of that saddle from the site that its barrier counts from, by transition-state theory with no tunnelling or recrossing. Every method takes RPBE's prefactors, which treat the adatom alone, on a held slab, as a quantum harmonic oscillator. The prefactors haven't been checked against measurements, and an error of 0.1 eV in a barrier changes a rate 49-fold at 25 °C and 5.6-fold at 400 °C.", "hopping, in the easiest direction": {"prefactor": "2.2e12, 2.2e12, 2.2e12, 2.2e12 (from vibrations of 2.6, 2.6 and 4.2 THz at the site, and 2.7 and 4.6 THz across the saddle)", "RPBE": "2.4e-5, 6.2e-2, 4.8e2, 6.8e4", "r²SCAN+rVV10": "1.2e-5, 3.5e-2, 3.2e2, 5.0e4"}}, "routes_in_RPBE": {"barrier for hopping, in the easiest direction": "Routes of this height span the whole plane. On the corrected potential one of them has 1 move, of 2.5 Å, and advances by (0.0, 2.5) Å."}, "sites_and_saddles_in_RPBE": {"lowest site": {"place": "a fourfold hollow", "nearest_neighbours_A": "3 Co at 2.42, 1 Co at 2.43", "height_over_the_clean_slab's_outermost_atom_A": 1.65, "most_displaced_atom_of_the_slab": "Co, by 0.08 Å", "adatom's_Bader_charge_e": -0.56, "adatom's_Hirshfeld_moment_muB_along_the_top_layer's": 1.37, "change_in_the_work_function_eV": -0.06, "atoms_around_the_adatom_A": "Ir 0.00 0.00 0.00; Co -1.29 1.30 -1.59; Co -1.29 -1.30 -1.59; Co 1.30 1.29 -1.59; Co 1.30 -1.30 -1.58; Co 0.01 0.00 -3.33; Co -2.50 0.00 -3.36; Co 0.01 2.50 -3.36; Co 0.01 -2.51 -3.36; Co 2.51 -0.01 -3.36"}, "saddle of the hop": {"energy_over_the_lowest_site_eV": 1.004, "place": "a bridge", "nearest_neighbours_A": "2 Co at 2.30", "height_over_the_clean_slab's_outermost_atom_A": 1.81, "most_displaced_atom_of_the_slab": "Co, by 0.10 Å", "adatom's_Bader_charge_e": -0.46, "adatom's_Hirshfeld_moment_muB_along_the_top_layer's": 1.53, "change_in_the_work_function_eV": -0.07, "adatom's_rough_share_of_the_motion_along_the_path": 0.89, "atoms_around_the_adatom_A": "Ir 0.00 0.00 0.00; Co -1.34 0.00 -1.87; Co 1.34 0.00 -1.87; Co -1.24 2.48 -1.75; Co -1.24 -2.48 -1.75; Co 1.24 2.48 -1.75; Co 1.24 -2.48 -1.75; Co 0.00 1.27 -3.54; Co 0.00 -1.27 -3.54; Co -3.77 0.00 -1.83; Co 3.77 0.00 -1.83"}, "saddle of the exchange, whose barrier isn't given": {"energy_over_the_lowest_site_eV": 1.037, "nearest_neighbours_A": "2 Co at 2.35, 2 Co at 2.47, 2 Co at 2.68", "height_over_the_clean_slab's_outermost_atom_A": 0.32, "most_displaced_atom_of_the_slab": "Co, by 1.21 Å, with its neighbours 1 Co at 2.21, 1 Ir at 2.35, 1 Co at 2.37, 1 Co at 2.43, 1 Co at 2.45, 1 Co at 2.63 Å", "adatom's_Bader_charge_e": -0.69, "adatom's_Hirshfeld_moment_muB_along_the_top_layer's": 0.65, "change_in_the_work_function_eV": 0.31, "adatom's_rough_share_of_the_motion_along_the_path": 0.0, "atoms_around_the_adatom_A": "Ir 0.00 0.00 0.00; Co 2.32 -0.39 0.10; Co -2.32 0.39 0.09; Co -0.01 -1.26 -2.12; Co 0.01 1.26 -2.12; Co 1.33 2.31 -0.29; Co -1.34 -2.31 -0.29; Co 1.22 -2.54 -0.27; Co -1.22 2.55 -0.27; Co 2.47 -1.26 -2.10; Co 2.60 1.22 -1.96; Co -2.60 -1.22 -1.96; Co -2.47 1.26 -2.10; Co 1.27 0.01 -3.84; Co -1.27 -0.01 -3.84"}, "end of the exchange": {"nearest_neighbours_A": "1 Co at 2.44, 2 Co at 2.53, 2 Co at 2.58, 2 Co at 2.59, 2 Co at 2.62", "height_over_the_clean_slab's_outermost_atom_A": 0.16, "most_displaced_atom_of_the_slab": "Co, by 2.49 Å, with its neighbours 1 Co at 2.32, 2 Co at 2.39, 1 Ir at 2.44 Å", "place": "in the place of the atom that it pushed out", "adatom's_Bader_charge_e": -0.69, "adatom's_Hirshfeld_moment_muB_along_the_top_layer's": 0.79, "change_in_the_work_function_eV": -0.16, "atoms_around_the_adatom_A": "Ir 0.00 0.00 0.00; Co -1.39 1.38 1.45; Co 2.53 0.04 -0.15; Co -0.05 -2.53 -0.15; Co 1.22 1.30 -1.87; Co -1.30 -1.22 -1.87; Co 1.24 -1.24 -1.90; Co -1.30 1.30 -1.83; Co -0.05 2.61 -0.10; Co -2.61 0.04 -0.10; Co 2.46 -2.47 -0.15; Co 2.46 2.55 -0.16; Co -2.56 -2.46 -0.16; Co -0.04 0.03 -3.66; Co -2.59 2.59 -0.12"}}, "clean_surface": {"work_function_eV": {"RPBE": 4.36, "r²SCAN+rVV10": 4.43}, "top_layer's_d_band_centre_from_the_Fermi_level_eV": {"RPBE": {"Co": -1.45}}, "largest_Hirshfeld_moment_of_an_atom_muB": {"RPBE": 1.9, "r²SCAN+rVV10": 1.97}}, "free_atom": {"moment_muB": {"RPBE": 3.0, "r²SCAN+rVV10": 3.0}}, "notes_on_the_results": {"doubts": ["At the saddle of the exchange an atom far from the adatom has moved by 0.4 Å, so its energy probably depends on the cell's size."]}, "run_times": ["r²SCAN+rVV10 relaxation of a bulk metal in the DFT code (1 atoms): 13 s on 8 vCPUs (AMD EPYC).", "r²SCAN+rVV10 relaxation of a clean slab (80 atoms): 447 s on 16 vCPUs (AMD EPYC).", "RPBE relaxation of a bulk metal in the DFT code (1 atoms): 6 s on 8 vCPUs (AMD EPYC).", "RPBE relaxation of a clean slab, 2 runs (80 atoms): 51 to 376 s each on 16 vCPUs (AMD EPYC, Intel Xeon).", "search for sites and paths on the learned potential PET-OMat-S v1.0.0 (81 atoms): 116 s on 8 vCPUs (AMD EPYC).", "RPBE single points that steer the search in the DFT code, 6 runs (81 atoms): 102 to 269 s each on 16 vCPUs (AMD EPYC, AMD EPYC 9755, Intel Xeon, Intel Xeon 6975P-C).", "search for sites and paths on the learned potential PET-OMat-S v1.0.0, corrected to the DFT points so far, 6 runs (81 atoms): 109 to 344 s each on 8 vCPUs (AMD EPYC, Intel Xeon).", "RPBE points that settle a minimum, and its search for lower states, in the DFT code, 2 runs (81 atoms): 416 to 847 s each on 16 vCPUs (AMD EPYC, AMD EPYC 9755).", "RPBE points that settle a saddle, and its search for lower states, in the DFT code, 2 runs (81 atoms): 442 to 1,273 s each on 16 vCPUs (AMD EPYC, Intel Xeon).", "RPBE single point of a clean slab, with the search for lower states, in the DFT code (80 atoms): 361 s on 16 vCPUs (AMD EPYC).", "RPBE states of a free atom in the DFT code (1 atoms): 49 s on 8 vCPUs (AMD EPYC).", "RPBE single points for the adatom's vibrations in the DFT code, 2 runs (81 atoms): 406 to 612 s each on 16 vCPUs (Intel Xeon, Intel Xeon 6975P-C).", "r²SCAN+rVV10 single point of a clean slab, with the search for lower states, in the DFT code (80 atoms): 1,002 s on 16 vCPUs (Intel Xeon).", "r²SCAN+rVV10 states of a free atom in the DFT code (1 atoms): 242 s on 8 vCPUs (AMD EPYC).", "r²SCAN+rVV10 points that settle a minimum, and its search for lower states, in the DFT code (81 atoms): 1,785 s on 16 vCPUs (Intel Xeon).", "r²SCAN+rVV10 points that settle a saddle, and its search for lower states, in the DFT code, 2 runs (81 atoms): 1,209 to 1,355 s each on 16 vCPUs (Intel Xeon, Intel Xeon 6975P-C).", "RPBE points that settle a saddle, and its search for lower states, in the DFT code (81 atoms): 41 s on one H100.", "r²SCAN+rVV10 points that settle a saddle, and its search for lower states, in the DFT code (81 atoms): 85 s on one H100."]}